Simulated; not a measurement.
{"formula": "Sc4Ru7As6", "space_group": "Im-3m", "property": "Bader charges", "method": {"name": "r²SCAN, with Bader's analysis of the density", "program": "our DFT code", "known_error": "In our tests on over 100 crystals, our DFT code's and VASP's mean charges of an element differed by 0.01 e in the median, and by about 0.3 e at most, in perchlorates, where our DFT code's match a calculation with all the electrons."}, "notes": ["Sites are numbered by element in the order of the structure's list, and are given only where an element's atoms differ by 0.05 e or more.", "A Bader charge is not an oxidation state: in a salt it's usually smaller, and in an alloy it also counts how the atoms share the space.", "Our own script averages the atoms' charges, and gives any maximum of the density on a bond between two like atoms of a non-metal or metalloid to those atoms.", "Electrons between the atoms, as in an electride, count as an atom's unless the density has a maximum there."], "caution": "The crystal's structure or ground state is in some doubt; see the notes after the results.", "structure": {"cell": {"a": 8.101}, "sites": [["Sc", "8c", 0.25, 0.25, 0.25], ["Ru", "2a", 0, 0, 0], ["Ru", "12d", 0.25, 0, 0.5], ["As", "12e", 0.3121, 0, 0]], "relaxed_in": "r²SCAN", "starting_structure": "a calculated one from the Alexandria database"}, "values": {"mean_charges_e": {"Sc": 1.65, "Ru": -0.41, "As": -0.62}, "charges_of_unlike_sites_e": {"Ru1": -0.11, "Ru2": -0.46}, "mean_basin_volumes_Å3": {"Sc": 10.2, "Ru": 16.9, "As": 17.8}}, "ground_state": {"method": "r²SCAN", "program": "our DFT code", "energy_above_hull_meV_per_atom": 0, "magnetic_order": "ferromagnetic", "kind_of_order_is_decided_in_this_method": false}, "notes_on_the_results": {"notes": ["The remaining notes are on the crystal's structure and ground state.", "The magnetic order is undecided, since the lowest states are too close to rank with confidence. DFT often gives a metal weak moments that the real one lacks, so this one's may not be real."]}, "run_times": {"this_property": ["Our DFT code, r²SCAN single point with Bader charges (17 atoms, 7×7×7 k-mesh, spin-polarised): 39 s on 16 vCPUs (AMD EPYC)."]}}